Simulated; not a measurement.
{"formula": "Mg2HfAu3", "space_group": "P4/mmm", "property": "Mössbauer parameters", "of": {"nucleus": "197Au"}, "method": {"name": "r²SCAN", "program": "dft", "known_error": "Those of linear gold(I) were 11 to 38% too small, and those of square-planar gold(III) up to 1.9 mm/s off, most of all where the measured one is near zero. These runs use the DFT code's usual PAW data, as the ground state did."}, "notes": ["The hyperfine field rests on the calculated magnetic order, leaves out its orbital and dipolar parts, which can be as large, and isn't given as a value. It has hardly been tested at this nucleus, and may be several times off.", "Spin–orbit coupling is left out, which can move the gradients at and beside Hf and Au. In our tests it moved some heavy elements' by next to nothing, and Bi's in Bi₂Se₃ by over half.", "The gradients are those of the magnetic state, whose order, uneven filling of the orbitals or slight distortion can give a site a gradient or an asymmetry that the structure's symmetry forbids.", "The line was fitted to shifts from −1.47 to +2.45 mm/s, so one outside that range may be further off.", "The remaining notes are on the crystal's structure and ground state.", "r²SCAN can give a metal moments that are too large, or that the real one lacks, and can choose the wrong order."], "caution": "Some of these results are doubtful; see the notes after them.", "values": {"sites": {"Au1": {"isomer_shift_mm_per_s": null, "quadrupole_splitting_mm_per_s": -0.33, "Vzz_1e21_V_per_m2": -3.16, "asymmetry": 0, "Vzz_axis": "along c", "contact_hyperfine_field_T": null}, "Au2": {"isomer_shift_mm_per_s": null, "quadrupole_splitting_mm_per_s": -0.22, "Vzz_1e21_V_per_m2": -2.03, "asymmetry": 0, "Vzz_axis": "along c", "contact_hyperfine_field_T": null}}}, "structure": {"cell": {"a": 3.226, "c": 10.453}, "sites": [["Mg", "2g", 0, 0, 0.3397], ["Hf", "1a", 0, 0, 0], ["Au", "1d", 0.5, 0.5, 0.5], ["Au", "2h", 0.5, 0.5, 0.1748]], "relaxed_in": "r²SCAN", "starting_structure": "a calculated one from the Alexandria database"}, "ground_state": {"method": "r²SCAN", "program": "dft", "energy_above_hull_meV_per_atom": 35, "magnetic_order": "antiferromagnetic", "kind_of_order_is_decided_in_this_method": false}, "notes_on_the_results": {"notes": ["The parameters are for atoms at rest. Velocities are for the γ ray of 77.3 keV. The splitting has the sign of eQVzz, for the ground level's tabulated quadrupole moment Q of +547 mb (Stone, IAEA, INDC(NDS)-0833, 2021). A site's number counts its element's sites in the structure's order.", "At Au1 the isomer shift comes out as +4.28 mm/s.", "At Au1, a coarser mesh of k-points changes the quadrupole splitting by 0.06 mm/s.", "At Au1 the calculation gives a contact hyperfine field of zero.", "At Au2 the isomer shift comes out as +4.77 mm/s.", "At Au2, a coarser mesh of k-points changes the quadrupole splitting by 0.03 mm/s.", "At Au2 the calculation gives a contact hyperfine field of size 18.5 T.", "The isomer shift is against a source in Pt, from the density at the nucleus by a straight line that is fitted to the measured shifts of 12 sites. It misses those by nearly a fifth of their range, so the shift isn't given as a value.", "The remaining notes are on the crystal's structure and ground state.", "The magnetic order is undecided, since the lowest states are too close to rank with confidence."]}, "run_times": {"this_property": ["r²SCAN single point with electric field gradients (12 atoms, 900 k-points, spin-polarised): 59 s on 16 vCPUs (Intel Xeon).", "r²SCAN single point with electric field gradients on a coarser k-mesh as a check (12 atoms, 484 k-points, spin-polarised): 1.7 min on 4 vCPUs (Intel Xeon).", "Together these used 23 vCPU-minutes."]}}